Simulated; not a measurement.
{"formula": "Ba2Ni5Sn4", "space_group": "C2/m", "property": "Mössbauer parameters", "of": {"nucleus": "119Sn"}, "method": {"name": "r²SCAN", "program": "dft", "known_error": "In our tests its isomer shifts missed 27 measured ones by 0.12 mm/s on average, and its splittings were typically a quarter off, and too large for tin(II)."}, "notes": ["The parameters are for atoms at rest. Velocities are for the γ ray of 23.87 keV. The splitting has the sign of eQVzz, for the excited level's tabulated quadrupole moment Q of −132 mb (Stone, IAEA, INDC(NDS)-0833, 2021). A site's number counts its element's sites in the structure's order.", "The isomer shift is against CaSnO₃ or SnO₂, from the density at the nucleus by a straight line that is fitted to the measured shifts of 27 sites. How well it ranks similar crystals hasn't been tested.", "Spin–orbit coupling is left out, which can move the gradients at and beside Sn. In our tests it moved some heavy elements' by next to nothing, and Bi's in Bi₂Se₃ by over half."], "structure": {"cell": {"a": 13.144, "b": 4.274, "c": 9.608, "beta": 113.99}, "sites": [["Ba", "4i", 0.3235, 0, 0.35], ["Ni", "2a", 0, 0, 0], ["Ni", "4i", 0.1438, 0, 0.9004], ["Ni", "4i", 0.4799, 0, 0.819], ["Sn", "4i", 0.0429, 0, 0.3221], ["Sn", "4i", 0.3463, 0, 0.9448]], "relaxed_in": "r²SCAN", "starting_structure": "a guess, made by putting other elements into another crystal's structure, and relaxing or resizing it with learned potentials"}, "values": {"sites": {"Sn1": {"isomer_shift_mm_per_s": 1.98, "quadrupole_splitting_mm_per_s": -1.35, "Vzz_1e21_V_per_m2": 16.3, "asymmetry": 0.09, "Vzz_axis": "at 69° to its shortest bond (to Ni)"}, "Sn2": {"isomer_shift_mm_per_s": 1.78, "quadrupole_splitting_mm_per_s": 0.68, "Vzz_1e21_V_per_m2": -8.24, "asymmetry": 0.01, "Vzz_axis": "at 27° to its shortest bond (to Ni)"}}, "mean_isomer_shift_mm_per_s": 1.88}, "ground_state": {"method": "r²SCAN", "program": "dft", "energy_above_hull_meV_per_atom": 67, "magnetic_order": "none"}, "notes_on_the_results": {"notes": ["By Löwdin's projections, Sn1's valence shell holds 1.46 s and 3.00 p electrons, of which the p orbital along the axis of Vzz holds 0.92 electrons, and the two across it 1.04 each on average; Sn2's valence shell holds 1.47 s and 3.01 p electrons, of which the p orbital along the axis of Vzz holds 1.04 electrons, and the two across it 0.99 each on average. These counts move charge from anions to cations, so they compare only between sites with like neighbours, and to about 0.03 electron. In our tests an imbalance of under 0.2 electron followed the gradient poorly. In a few test crystals an s electron was worth about +3.6 mm/s of shift, and a p electron −0.4."]}, "run_times": {"this_property": ["r²SCAN single point with electric field gradients, 2 runs (11 atoms): 14 s (400 k-points) and 35 s (735 k-points) on 16 vCPUs.", "r²SCAN single point (11 atoms, 400 k-points): 23 s on 16 vCPUs (AMD EPYC).", "Together these used 19 vCPU-minutes."]}}